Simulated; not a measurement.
{"formula": "Zr2FeNiIr2Al2", "space_group": "P-4m2", "property": "surface energy and work function", "of": {"face": "(1 0 1)", "terminations": ["2 Zr, with 2 Ir at 0.90 Å beneath it as cut", "FeNi, with 2 Al at 0.90 Å beneath it as cut"]}, "method": {"name": "r²SCAN on a slab", "program": "dft", "known_error": "In our r²SCAN tests on four faces of Fe and Ni, work functions were 0.25 to 1.0 eV too low, and Fe's mean surface energy matched measurement; other magnets' are untested."}, "notes": ["The slab was started in the crystal's magnetic order, and no other was tried at the face.", "The surface stress is rough: in our test on one face of a metal, it went from 0.8 to 1.9 N/m with the mesh and the thickness.", "The moments are sizes, for each element's outermost atoms, however deep those lie. Each is within a sphere whose radius is about 0.4 of its atom's shortest bond, so a change in that bond at the face changes the value by that alone.", "The slab's two sides differ, so its energy and stress are their means, and any pair of numbers is in the order of the terminations.", "The slab is bare and stoichiometric. A learned potential (PET-OMat) chose its cut and starting positions, from which r²SCAN relaxed it, with its middle held. A reconstruction may have been missed, and no other thickness was tried.", "The values leave out spin–orbit coupling.", "The remaining notes are on the crystal's structure and ground state.", "r²SCAN puts the magnetic metals Cr, Fe and Co too low in energy beside many of their compounds, so one that has been made can seem unstable, most of all where that element is among its competing phases.", "r²SCAN can give a metal moments that are too large, or that the real one lacks, and can choose the wrong order."], "values": {"mean_surface_energy_J_per_m2": 1.96, "work_function_eV": [2.67, 3.97], "mean_tensile_surface_stress_averaged_over_directions_N_per_m": 3.0, "outer_atoms_move_out_from_slab_middle_A": [{"Zr": -0.03}, {"Ni": -0.36, "Fe": -0.21}], "moment_within_spheres_of_topmost_atoms_μB": [{"Fe": 1.96}, {"Fe": 2.93}], "their_moment_within_spheres_in_the_crystal_μB": [{"Fe": 1.86}, {"Fe": 1.86}]}, "structure": {"cell": {"a": 4.424, "c": 6.171}, "sites": [["Zr", "2g", 0, 0.5, 0.25], ["Fe", "1a", 0, 0, 0], ["Ni", "1c", 0.5, 0.5, 0.5], ["Ir", "1b", 0.5, 0.5, 0], ["Ir", "1d", 0, 0, 0.5], ["Al", "2g", 0, 0.5, 0.7536]], "relaxed_in": "r²SCAN", "starting_structure": "a calculated one from the Open Quantum Materials Database", "slab": {"atoms": 48, "thickness_A": 10.8, "surface_cell": {"a": 7.59, "b": 8.85, "gamma": 90.0}}}, "ground_state": {"method": "r²SCAN", "program": "dft", "energy_above_hull_meV_per_atom": 67, "magnetic_order": "antiferromagnetic"}, "notes_on_the_results": {"notes": ["The cut breaks 17.9 Zr–Al (3.06 to 3.13 Å), 8.9 Fe–Ir (3.09 to 3.13 Å), 8.9 Ni–Ir (3.09 to 3.13 Å), 8.9 Zr–Fe (2.70 Å), 8.9 Zr–Ni (2.70 Å), 6.0 Ir–Al (2.68 to 2.71 Å), 6.0 Zr–Ir (2.70 Å), 3.0 Fe–Al (2.68 Å) and 3.0 Ni–Al (2.71 Å) bonds per nm², for the two new faces together.", "Another cut of this face gives 2.02 J/m², as the mean of its two sides."]}, "run_times": {"this_property": ["The learned potential PET-OMat, first guess at the structure, which DFT may not use (16 atoms): 12 s on 4 vCPUs (AMD EPYC).", "The learned potential PET-OMat, screening and relaxations of candidate slabs, 4 runs (at most 96 atoms): from 26 s (1 face) to 3.4 min (12 faces) on 16 vCPUs (AMD EPYC), summing to 5.2 min.", "r²SCAN relaxation in a fixed cell, 5 runs (spin-polarised, cell with vacuum): from 75 s (32 atoms, 36 k-points, 5 steps) to 7.5 min (48 atoms, 25 k-points, 8 steps) on 16 vCPUs, summing to 20 min.", "r²SCAN single point, 8 runs (spin-polarised): from 74 s (16 atoms, 891 k-points) to 10 min (16 atoms, 1,064 k-points) on 16 vCPUs, summing to 39 min.", "Together these used 17 vCPU-hours.", "These runs were for 5 cuts of its faces together."]}}